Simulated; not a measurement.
{"material": "amorphous SiO₂/largely crystalline HfO₂ with an oxide layer of 50% Mg and 50% Sr", "family": "dipole layers between amorphous silica and largely crystalline hafnia", "design": {"dopant": "Mg", "codopant": "Sr", "share": 50}, "added_cations_1e14_per_cm2": {"Mg": 3.63, "Sr": 3.63}, "method": "Learned potentials made this structure. NEP89 quenched the two films, and PET-MAD relaxed them, and then, with every mass set to 25 u, melted the middle of the stack at 5000 K, held it at 3200 K for 4.5 ps, cooled it to 1400 K in 9 ps and then to 100 K, and relaxed it. r²SCAN at 500 eV (PAW, Γ point, dipole correction) then relaxed it for up to 12 steps, towards 0.12 eV/Å. Atoms tagged 0 stayed where the potentials put them, and those tagged 2 moved as one body. The undoped stacks' and crystalline oxides' values were calculated beforehand in the DFT code, with the same PAW files. A threshold shift is the vacuum step of a blank, which is the same stack with a layer of HfO₂, less this stack's.", "check_against_measurements": "This method missed its check: for six elements, differences between mean shifts were 0.32 V off, where 0.25 was allowed and predicting no change gives 0.44. That supports a large change's direction, and not its size. The other quantities are unchecked. Measured with Sr alone, in other stacks: the most negative of five caps of unknown dose (Kirsch et al., Applied Physics Letters, 2008), whose shifts were 0.25 to 0.6 V in size (Sivasubramani et al., VLSI Symposium 2007).", "limits": "There is no silicon channel, gate metal or fixed charge, and the layer was put at the interface by hand. The potentials have no explicit long-range electrostatics. PET-MAD's energies favour large dipoles more than r²SCAN's do, so it probably exaggerates differences between layers. The slab's free faces can set its gap. The melt's height is fixed by an assumed volume for each oxide, which the added thickness mostly repeats.", "note": "This is one small glass. Its step scatters from glass to glass by 0.6 to 1.2 V, depending on the layer, so only the mean of many is a prediction. A state's shares are as the DFT code divides it among the atoms, and another division would give other shares.", "zero_of_the_shifts": "The blank only adds HfO₂ to HfO₂, which should shift nothing, yet its vacuum step lies 0.26 ± 0.05 V from that of the stack with no layer, for an unknown cause. So the zero of these shifts is unsure by about that much, and those from the blank were mostly more negative than the measured ones.", "threshold_shift_of_all_cells_V": {"mean": -0.717, "standard_error": 0.08, "cells": 128, "mean_from_the_stack_with_no_layer": -0.452}, "r2SCAN": {"vacuum_step_hafnia_less_silica_eV": -1.155, "slab_gap_eV": 4.016, "highest_filled_state_shares": {"O": 0.95, "Si": 0.03, "Hf": 0.01, "Sr": 0.01, "Mg": 0.01}, "lowest_empty_state_shares": {"O": 0.4, "Si": 0.0, "Hf": 0.6, "Sr": 0.0, "Mg": 0.0}, "threshold_shift_V": -0.49, "largest_force_left_eV_per_angstrom": 0.105, "dopants": {"Mg": {"effective_coordination_number": 3.89, "oxygen_bond_angstrom": 2.015, "share_of_its_oxygens_on_Si": 0.71, "share_of_its_oxygens_on_Hf": 0.36}, "Sr": {"effective_coordination_number": 5.25, "oxygen_bond_angstrom": 2.586, "share_of_its_oxygens_on_Si": 0.81, "share_of_its_oxygens_on_Hf": 0.29}}, "Si_O_Si_bridges": 40, "oxygens_on_one_Si": 16, "O_O_bonds": 0}, "structure_from_the_learned_potentials": {"cell_angstrom": [10.5, 10.5, 29.0], "elements": "O O O O O O Si Si Si O O O Si O Si Si Si Si O O O O O Si O O O Si O O Si O O O Si O O O Si O O Si O O O O O Si Si O Si O O O O O Si O O Si O Si O Si Si Si O O Si O O O O Hf Hf O Hf Hf O O Hf O O O Hf O O O O O O O Hf O Hf O O O O O Hf Hf O O O Hf Hf Hf O Hf O Hf O O O Hf O Hf O O O O O Hf O O O O O Hf O O Hf O Hf O O O Hf O O Hf Hf O Sr Mg Mg O Mg O O O O O Sr Sr O Sr O Mg", "tags": "1100110000001101000110000111010110110110110000010000101110000101010101111222211212222121212221212122212221121111211212122121111222121111111122121111111111111111", "positions_angstrom": [[2.313, 6.454, 12.647], [3.796, 5.371, 10.943], [2.245, 6.961, 6.177], [9.739, 0.756, 5.391], [9.726, 1.439, 9.854], [7.805, 10.093, 9.722], [4.377, 3.445, 6.959], [8.325, 4.834, 6.739], [2.793, 5.748, 7.106], [3.972, 4.904, 6.326], [1.731, 2.239, 9.029], [9.006, 8.667, 5.718], [4.45, 9.125, 11.51], [0.497, 8.196, 13.395], [6.05, 4.673, 8.967], [9.307, 10.45, 10.403], [5.438, 9.182, 6.795], [8.047, 7.608, 6.516], [8.058, 1.578, 7.161], [9.155, 4.313, 19.995], [3.922, 8.004, 10.439], [2.16, 9.079, 7.928], [0.265, 2.458, 6.967], [9.608, 6.411, 8.75], [4.755, 3.789, 8.519], [6.744, 4.067, 10.266], [2.568, 3.675, 12.612], [10.241, 5.628, 15.895], [3.973, 8.956, 6.12], [8.513, 3.952, 12.01], [6.451, 1.424, 7.039], [9.281, 10.192, 11.968], [5.823, 6.51, 16.412], [10.213, 9.863, 7.598], [9.685, 4.821, 11.324], [0.225, 3.769, 10.656], [1.187, 9.284, 5.52], [5.654, 6.197, 9.369], [2.332, 1.192, 15.554], [9.506, 5.06, 7.852], [9.315, 6.027, 10.292], [3.252, 5.113, 12.495], [5.422, 9.258, 8.438], [1.712, 4.614, 7.577], [3.032, 2.526, 6.845], [6.487, 8.022, 6.388], [5.645, 2.652, 6.327], [4.143, 6.543, 9.837], [9.346, 2.083, 6.301], [3.34, 6.514, 8.418], [2.411, 8.58, 6.392], [6.914, 4.845, 7.586], [5.319, 10.376, 10.728], [8.411, 7.38, 8.124], [0.152, 9.486, 9.991], [4.313, 5.218, 13.712], [0.604, 2.197, 10.288], [0.404, 7.352, 8.521], [8.251, 6.157, 5.802], [1.647, 2.975, 7.6], [6.047, 0.08, 6.235], [0.879, 6.648, 13.333], [5.942, 1.275, 8.572], [6.862, 4.323, 11.921], [10.173, 9.781, 5.977], [6.209, 10.352, 9.381], [8.738, 3.546, 5.817], [3.184, 9.94, 12.033], [0.667, 8.96, 8.542], [1.23, 1.464, 11.565], [1.04, 2.196, 15.887], [5.561, 8.421, 12.422], [9.261, 0.228, 15.725], [2.018, 4.399, 22.077], [9.015, 4.392, 22.083], [0.266, 0.257, 21.785], [0.271, 6.982, 23.178], [7.602, 3.05, 19.358], [7.151, 8.671, 15.013], [7.269, 5.508, 21.798], [5.478, 8.482, 16.249], [7.269, 0.258, 21.792], [5.52, 5.838, 23.609], [0.25, 2.979, 21.594], [3.767, 1.729, 23.178], [3.787, 5.604, 18.856], [2.016, 0.589, 23.595], [7.355, 8.739, 17.697], [5.515, 3.027, 23.563], [2.117, 9.551, 19.829], [2.026, 8.282, 23.541], [3.785, 8.231, 21.59], [0.262, 1.73, 23.177], [2.172, 0.242, 16.93], [3.776, 6.984, 23.178], [1.814, 0.283, 14.327], [9.022, 8.279, 23.555], [5.673, 4.047, 19.947], [2.022, 5.842, 23.601], [2.01, 3.029, 23.544], [5.521, 9.644, 22.074], [3.734, 7.42, 19.579], [9.018, 0.584, 23.603], [3.771, 0.258, 21.783], [5.526, 8.28, 23.553], [0.288, 8.595, 19.46], [7.604, 7.992, 19.518], [5.521, 4.393, 22.086], [10.35, 5.616, 12.58], [3.742, 10.253, 18.614], [1.865, 4.198, 19.938], [8.688, 8.86, 16.25], [5.513, 0.584, 23.601], [8.983, 9.473, 20.006], [1.569, 6.98, 19.491], [7.265, 1.73, 23.185], [9.172, 2.241, 17.919], [9.017, 9.643, 22.076], [4.233, 8.139, 14.866], [9.024, 5.837, 23.607], [3.775, 2.98, 21.597], [0.332, 5.28, 17.369], [3.773, 5.506, 21.793], [5.688, 5.396, 17.965], [5.883, 6.906, 19.385], [7.424, 4.405, 17.901], [6.446, 2.802, 15.598], [9.009, 3.027, 23.561], [7.263, 2.977, 21.6], [2.019, 9.648, 22.07], [1.0, 5.996, 14.857], [0.268, 5.505, 21.792], [3.728, 3.573, 19.414], [10.41, 9.414, 17.652], [10.416, 0.967, 17.075], [9.439, 4.365, 15.322], [6.535, 1.72, 18.438], [3.708, 8.281, 17.785], [5.282, 1.938, 16.913], [4.558, 3.752, 17.485], [0.265, 8.23, 21.592], [7.274, 6.984, 23.185], [0.269, 5.34, 19.307], [7.275, 8.228, 21.595], [3.788, 1.865, 11.427], [1.235, 10.054, 12.524], [5.282, 6.884, 13.611], [3.738, 1.992, 15.343], [8.165, 3.368, 16.375], [3.679, 1.719, 18.72], [9.359, 7.007, 19.284], [5.106, 9.443, 19.858], [4.966, 10.401, 16.945], [9.498, 7.084, 15.961], [0.449, 2.998, 13.63], [7.981, 8.204, 12.612], [6.762, 5.833, 12.505], [2.027, 8.52, 15.598], [5.873, 3.211, 12.55], [5.068, 3.474, 14.305]]}, "structure_after_r2SCAN": {"cell_angstrom": [10.5, 10.5, 29.0], "elements": "O O O O O O Si Si Si O O O Si O Si Si Si Si O O O O O Si O O O Si O O Si O O O Si O O O Si O O Si O O O O O Si Si O Si O O O O O Si O O Si O Si O Si Si Si O O Si O O O O Hf Hf O Hf Hf O O Hf O O O Hf O O O O O O O Hf O Hf O O O O O Hf Hf O O O Hf Hf Hf O Hf O Hf O O O Hf O Hf O O O O O Hf O O O O O Hf O O Hf O Hf O O O Hf O O Hf Hf O Sr Mg Mg O Mg O O O O O Sr Sr O Sr O Mg", "tags": "1100110000001101000110000111010110110110110000010000101110000101010101111222211212222121212221212122212221121111211212122121111222121111111122121111111111111111", "positions_angstrom": [[2.339, 6.488, 12.485], [3.848, 5.345, 10.885], [2.245, 6.961, 6.177], [9.739, 0.756, 5.391], [9.724, 1.462, 9.815], [7.82, 10.091, 9.664], [4.377, 3.445, 6.959], [8.325, 4.834, 6.739], [2.793, 5.748, 7.106], [3.972, 4.904, 6.326], [1.731, 2.239, 9.029], [9.006, 8.667, 5.718], [4.475, 9.108, 11.484], [0.569, 8.288, 13.254], [6.05, 4.673, 8.967], [9.301, 10.475, 10.37], [5.438, 9.182, 6.795], [8.047, 7.608, 6.516], [8.058, 1.578, 7.161], [9.308, 4.488, 19.806], [3.926, 8.012, 10.401], [2.16, 9.079, 7.928], [0.265, 2.458, 6.967], [9.608, 6.411, 8.75], [4.755, 3.789, 8.519], [6.809, 4.082, 10.232], [2.548, 3.706, 12.541], [10.344, 5.784, 15.75], [3.973, 8.956, 6.12], [8.55, 3.942, 12.009], [6.451, 1.424, 7.039], [9.237, 10.236, 11.93], [5.959, 6.648, 16.134], [10.213, 9.863, 7.598], [9.698, 4.843, 11.319], [0.231, 3.786, 10.638], [1.187, 9.284, 5.52], [5.676, 6.209, 9.342], [2.465, 1.322, 15.436], [9.506, 5.06, 7.852], [9.294, 6.035, 10.284], [3.26, 5.129, 12.419], [5.422, 9.258, 8.438], [1.712, 4.614, 7.577], [3.032, 2.526, 6.845], [6.487, 8.022, 6.388], [5.645, 2.652, 6.327], [4.166, 6.548, 9.814], [9.346, 2.083, 6.301], [3.34, 6.514, 8.418], [2.411, 8.58, 6.392], [6.914, 4.845, 7.586], [5.356, 10.364, 10.728], [8.411, 7.38, 8.124], [0.155, 9.506, 9.982], [4.298, 5.251, 13.652], [0.598, 2.212, 10.268], [0.404, 7.352, 8.521], [8.251, 6.157, 5.802], [1.647, 2.975, 7.6], [6.047, 0.08, 6.235], [0.94, 6.736, 13.214], [5.942, 1.275, 8.572], [6.896, 4.31, 11.887], [10.173, 9.781, 5.977], [6.22, 10.35, 9.369], [8.738, 3.546, 5.817], [3.223, 9.941, 12.01], [0.667, 8.96, 8.542], [1.225, 1.465, 11.532], [1.207, 2.358, 15.8], [5.585, 8.358, 12.353], [9.405, 0.459, 15.586], [2.183, 4.57, 21.876], [9.18, 4.564, 21.883], [0.431, 0.429, 21.585], [0.436, 7.154, 22.978], [7.76, 3.233, 19.179], [7.275, 8.874, 14.832], [7.434, 5.68, 21.598], [5.624, 8.655, 16.079], [7.434, 0.43, 21.592], [5.685, 6.01, 23.409], [0.415, 3.151, 21.394], [3.932, 1.901, 22.978], [3.943, 5.767, 18.618], [2.181, 0.761, 23.395], [7.529, 8.894, 17.489], [5.68, 3.198, 23.362], [2.269, 9.729, 19.644], [2.191, 8.454, 23.341], [3.95, 8.403, 21.389], [0.427, 1.902, 22.977], [2.345, 0.388, 16.816], [3.941, 7.156, 22.977], [1.884, 0.415, 14.236], [9.187, 8.451, 23.355], [5.825, 4.227, 19.742], [2.187, 6.014, 23.401], [2.175, 3.201, 23.344], [5.686, 9.816, 21.873], [3.902, 7.555, 19.389], [9.183, 0.756, 23.402], [3.936, 0.43, 21.583], [5.691, 8.452, 23.352], [0.448, 8.755, 19.268], [7.757, 8.173, 19.321], [5.686, 4.565, 21.885], [10.371, 5.683, 12.537], [3.917, 10.417, 18.474], [2.033, 4.377, 19.745], [8.834, 9.055, 16.03], [5.678, 0.756, 23.4], [9.151, 9.652, 19.8], [1.739, 7.151, 19.308], [7.43, 1.902, 22.985], [9.335, 2.403, 17.788], [9.182, 9.815, 21.876], [4.33, 8.292, 14.753], [9.189, 6.008, 23.406], [3.94, 3.152, 21.396], [0.455, 5.454, 17.215], [3.938, 5.678, 21.593], [5.842, 5.557, 17.716], [6.055, 7.064, 19.142], [7.579, 4.576, 17.705], [6.596, 2.915, 15.431], [9.174, 3.199, 23.36], [7.428, 3.149, 21.4], [2.184, 9.82, 21.869], [1.121, 6.154, 14.75], [0.432, 5.677, 21.592], [3.892, 3.752, 19.204], [10.575, 9.534, 17.434], [10.572, 1.125, 16.96], [9.564, 4.508, 15.176], [6.723, 1.879, 18.259], [3.872, 8.446, 17.621], [5.449, 2.075, 16.765], [4.716, 3.91, 17.269], [0.43, 8.401, 21.392], [7.438, 7.156, 22.984], [0.427, 5.515, 19.144], [7.44, 8.4, 21.394], [3.803, 1.857, 11.426], [1.278, 10.094, 12.461], [5.338, 6.872, 13.634], [3.88, 2.087, 15.187], [8.305, 3.484, 16.213], [3.886, 1.885, 18.544], [9.515, 7.18, 19.123], [5.311, 9.604, 19.68], [5.137, 10.549, 16.796], [9.579, 7.231, 15.789], [0.436, 2.987, 13.553], [7.989, 8.202, 12.477], [6.796, 5.803, 12.498], [2.14, 8.629, 15.516], [5.875, 3.203, 12.463], [5.112, 3.533, 14.216]]}, "run_times": ["melt and quench of 2 cells with the learned potential PET-MAD, 64 runs (160 atoms): 1,977 to 6,755 s each on 4 vCPUs (AMD EPYC, Intel Xeon).", "r²SCAN relaxation, 128 runs (160 atoms): 87 to 1,146 s each on 16 vCPUs (AMD EPYC, Intel Xeon).", "HSE06 single point, 4 runs (160 atoms): 406 to 487 s each on 16 vCPUs (AMD EPYC)."]}